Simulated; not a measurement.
{"formula": "Na2AcAlH8", "space_group": "P2/m", "property": "orbital make-up of the electronic states", "method": {"name": "r²SCAN, with Löwdin's projections of the states", "program": "our DFT code", "known_error": "In our tests on 61 crystals, our DFT code and VASP agreed within 0.05 eV on a centre and 1 point on a share nine times in ten, but another choice of orbitals often changes a share by 10 to 60% of itself, and typically moves a centre by 0.1 eV, or by 0.3 for an early metal's d and 0.7 for a metal's p."}, "notes": ["Our DFT code projects the states on free atoms' orbitals, made orthogonal by Löwdin's method, and our own script averages over energy, so counts and shares are approximate.", "A shell's centre is the mean energy of the middle 80% of its filled states, over all its element's atoms, and its marks are the means around their 10% and 90% points. Its count includes its share of the bonds, so a formally empty shell has one too.", "Energies are from the valence-band top, and states are counted down to −12 eV, or −17 for Ac 6d and Al 3p. A shell may have gaps between its marks, so its centre is a mean and needn't be a level. Weight in a distant band can pull a mark far out, and the centre too.", "The shares of the highest filled and the lowest empty state are means over any states that are degenerate with them. Those within 0.3 eV can differ, since a flatter band nearby can outweigh that state.", "The rest of the states lies in shells that aren't named, such as most elements' outer s, or in no orbital, as between the atoms. Most metals' empty p shells aren't projected on, so their neighbours' counts and shares take in part of that weight.", "The d shell of Ac is wide enough to take in part of the neighbours' states, so its weight in the filled states can be too high.", "The f shell of Ac is empty in the free atom, so its count is mixed in from other states, and its weight in the filled states depends much on the projection.", "The values leave out spin–orbit coupling.", "The remaining notes are on the crystal's structure and ground state.", "The gap in r²SCAN is typically 20 to 30% too narrow, by our tests."], "values": {"filled_shells": {"Ac 6d": {"electrons_per_atom": 1.9, "centre_eV": -2.75, "lower_mark_eV": -5.4, "upper_mark_eV": -1.1}, "Ac 5f": {"electrons_per_atom": 0.5, "centre_eV": -1.99, "lower_mark_eV": -4.6, "upper_mark_eV": -0.6}, "Al 3p": {"electrons_per_atom": 2.0, "centre_eV": -4.06, "lower_mark_eV": -5.6, "upper_mark_eV": -3.1}, "H 1s": {"electrons_per_atom": 1.2, "centre_eV": -2.9, "lower_mark_eV": -5.9, "upper_mark_eV": -1.1}}, "shares_within_0.3_eV_of_the_valence_band_top_percent": {"H 1s": 77, "Ac 5f": 14, "Ac 6d": 4, "the rest": 4}, "shares_within_0.3_eV_of_the_conduction_band_bottom_percent": {"Ac 6d": 69, "H 1s": 3, "Ac 5f": 1, "Al 3p": 1, "the rest": 26}, "shares_of_the_highest_filled_state_percent": {"H 1s": 81, "Ac 5f": 15, "the rest": 3}, "shares_of_the_lowest_empty_state_percent": {"Ac 6d": 72, "H 1s": 2, "the rest": 26}}, "structure": {"cell": {"a": 4.869, "b": 4.761, "c": 6.446, "beta": 111.27}, "sites": [["Na", "2m", 0.3665, 0, 0.7129], ["Ac", "1b", 0, 0.5, 0], ["Al", "1h", 0.5, 0.5, 0.5], ["H", "2m", 0.2138, 0, 0.9806], ["H", "2n", 0.4244, 0.5, 0.7595], ["H", "4o", 0.2379, 0.2557, 0.3725]], "relaxed_in": "r²SCAN", "starting_structure": "a calculated one from the Alexandria database"}, "ground_state": {"method": "r²SCAN", "program": "our DFT code", "energy_above_hull_meV_per_atom": 52, "magnetic_order": "none"}, "run_times": {"this_property": ["Our DFT code, r²SCAN single point with density of states (12 atoms, 144 k-points, 1,296-point k-mesh for the density of states): 16 s on 16 vCPUs (Intel Xeon)."]}}